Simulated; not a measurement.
{"formula": "CoGaCrO4", "space_group": "P4_122", "property": "band gap", "method": {"name": "HSE06, without phonons or spin–orbit coupling", "program": "dft", "known_error": "In our tests on 44 magnetic insulators of 3d metals, HSE06 missed the measured gap, mostly an edge of absorption, by 0.7 eV on average, and was usually too wide."}, "notes": ["Excitations within a partly filled d shell can absorb light far below this gap.", "The remaining notes are on the crystal's structure and ground state.", "r²SCAN+U can choose the wrong magnetic order, or give one to a crystal that really has none."], "structure": {"cell": {"a": 5.899, "c": 8.262}, "sites": [["Co", "4a", 0, 0.246, 0], ["Ga", "4c", 0.2532, 0.2532, 0.375], ["Cr", "4b", 0.5, 0.2486, 0], ["O", "8d", 0.0099, 0.2624, 0.7488], ["O", "8d", 0.2615, 0.4901, 0.9908]], "relaxed_in": "r²SCAN+U (U = 2.3 eV on Co and 1 eV on Cr)", "starting_structure": "a calculated one from the Open Quantum Materials Database"}, "values": {"band_gap_eV": 3.94, "gap_type": "indirect, but nearly direct", "valence_top_at": "M", "conduction_bottom_at": "Γ", "least_direct_gap_eV": 3.96, "least_direct_gap_at": "Γ", "sizes_of_the_largest_moments_within_atomic_spheres_μB": {"Co": 2.62, "Cr": 2.46}}, "ground_state": {"method": "r²SCAN+U", "program": "dft", "energy_above_hull_meV_per_atom": 19, "band_gap_eV": 3.01, "magnetic_order": "antiferromagnetic"}, "run_times": {"this_property": ["HSE06 single point (28 atoms, 32 k-points, spin-polarised): 85 s on 16 vCPUs (AMD EPYC)."]}}